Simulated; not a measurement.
{"formula": "B2CS", "space_group": "I-42d", "property": "point defect", "of": {"defect": "interstitial B"}, "method": {"name": "HSE06 supercell at one k-point, with the atoms held where r²SCAN left them after a search in PBEsol, and corrected for its size", "program": "VASP 6.6.1, with our DFT code for the band gap and the permittivities, and pydefect 0.10.1 for the correction"}, "notes": ["Each charge's spin was chosen at a k-point that splits degenerate levels, and in PBEsol unless another came close there, so a higher one may be the true one. Only its likeliest places were calculated, so a lower one may have been missed. Only the nearest neighbours are listed, so longer bonds may be left out.", "The remaining notes are on the crystal's structure and ground state.", "The gap in r²SCAN is typically 20 to 30% too narrow, by our tests."], "values": {"host_band_gap_eV": 2.22, "stable_charges": [1, 0], "further_charges_may_be_stable": true, "transition_levels": [{"charges": "+1/0", "above_valence_band_eV": 1.29, "below_conduction_band_eV": 0.93}]}, "structure": {"cell": {"a": 4.149, "c": 8.201}, "sites": [["B", "8d", 0.1853, 0.25, 0.125], ["C", "4a", 0, 0, 0], ["S", "4b", 0, 0, 0.5]], "relaxed_in": "r²SCAN", "starting_structure": "a calculated one from the Alexandria database"}, "ground_state": {"method": "r²SCAN", "program": "our DFT code", "energy_above_hull_meV_per_atom": 75, "magnetic_order": "none"}, "notes_on_the_results": {"notes": ["Charges from +3 to −1 were calculated, in a supercell of 96 atoms whose images lie 9.7 Å apart. There, at one mean-value k-point, away from Γ, VASP relaxed about 35 defect structures with PBEsol, and then, with r²SCAN, the best at each charge that the defect held. A relaxation stops, often at its first step in the second functional, once it is predicted to gain under 4 meV more in the first or 8 meV in the second, and that gain is counted. One that runs out of steps may have up to 50 meV left. The size correction (after Kumagai and Oba) uses a static permittivity of 8.2 to 9.3 by axis.", "VASP then ran HSE06 on four of the defect's structures and on the perfect cell, with the atoms held. Those are the states that were stable in r²SCAN or might become so, and the hybrid hasn't tested any other charge. The valence-band top is the perfect cell's highest level, moved by r²SCAN's step from its k-point to the true top, and the gap of 2.2 eV is HSE06's by our DFT code.", "As the Fermi level rises through the gap, the defect's charge goes from +1 to 0. (+1/0) lies 1.29 eV above the valence-band top and 0.93 eV below the conduction-band bottom. No negative state was found to be stable in the gap (though the crossing (0/−1) lies only 0.09 eV inside the conduction band).", "Counting from the valence-band top, the study from r²SCAN's energies, in the same gap, has (+1/0) at 1.31 eV.", "At a charge of +1, it has 1 C at 1.37 Å and 2 B at 1.63 Å, and one C atom has moved 0.7 Å away from it. At a charge of 0, with one unpaired electron and 53% of the atoms' spin on one C, it has 1 C at 1.41 Å and 2 B at 1.61 Å, and one C atom has moved 0.8 Å away from it.", "The search started with this B in the crystal's open spaces, in a bond, and sharing a site with an atom of each element, though the outermost charges may have begun only in the open spaces. Where that left a charge with several likely forms, r²SCAN relaxed each, and chose among them. At −1 the hybrid was also run on a form or spin that lay a little higher, and took the lower by its own energies. A lower form that none of the starts leads to isn't ruled out."], "on_the_method": {"known_error": "This sort of defect wasn't checked systematically, but donors' levels deeper than 0.1 eV were 0.3 eV from measured ones on average, and anion vacancies' 0.5 eV."}}, "run_times": {"this_property": ["Our DFT code, r²SCAN single point (8 atoms, 128 k-points): 4 s on 4 vCPUs (Intel Xeon).", "Our DFT code, HSE06 single point with band energies (8 atoms, 147 k-points, bands at 1 k-point): 2.6 min on 16 vCPUs (Intel Xeon).", "Our DFT code, r²SCAN single point with band energies (8 atoms, 245 k-points, bands at 4 k-points): 5 s on 4 vCPUs (Intel Xeon).", "Our DFT code, r²SCAN DFPT Γ-point phonons, permittivity and Born charges with their ground state (8 atoms, 200 k-points, 11×11×11 k-mesh for the density and further k-points of its own for the field's response): 18 s on 16 vCPUs (AMD EPYC).", "pydefect, finite-size charge corrections, 42 runs: 2 to 5 s each on 4 vCPUs, summing to 2.2 min.", "Its runs, timed or not, include those on the perfect crystal, and the semilocal search for the defect's structures."]}}